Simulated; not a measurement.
{"formula": "LiFeBO3", "space_group": "P1", "property": "Bader charges", "method": {"name": "r²SCAN+U (U = 2.5 eV on Fe), with Bader's analysis of the density", "program": "our DFT code", "known_error": "In our tests on over 100 crystals, our DFT code's and VASP's mean charges of an element differed by 0.01 e in the median, and by about 0.3 e at most, in perchlorates, where our DFT code's match a calculation with all the electrons."}, "notes": ["A Bader charge is not an oxidation state: in a salt it's usually smaller, and in an alloy it also counts how the atoms share the space.", "Our own script averages the atoms' charges, and gives any maximum of the density on a bond between two like atoms of a non-metal or metalloid to those atoms.", "The remaining notes are on the crystal's structure and ground state.", "In our tests on oxides, the gap in r²SCAN with a U missed measured ones by 0.5 eV on average, and was about as often too wide as too narrow.", "r²SCAN+U can choose the wrong magnetic order, or give one to a crystal that really has none.", "With a U, an order of the d orbitals can distort a crystal far more than it really does."], "caution": "The crystal's structure or ground state is in some doubt; see the notes after the results.", "structure": {"cell": {"a": 3.123, "b": 8.057, "c": 8.065, "alpha": 60.19, "beta": 89.07, "gamma": 89.14}, "sites": [["Li", "1a", 0, 0, 0], ["Li", "1a", 0.0043, 0.2523, 0.4308], ["Li", "1a", 0.9684, 0.5698, 0.6852], ["Fe", "1a", 0.469, 0.2892, 0.0722], ["Fe", "1a", 0.4891, 0.6408, 0.3243], ["Fe", "1a", 0.5194, 0.8922, 0.7206], ["B", "1a", 0.0031, 0.6078, 0.039], ["B", "1a", 0.4906, 0.2744, 0.7048], ["B", "1a", 0.9772, 0.9408, 0.3708], ["O", "1a", 0.0123, 0.1367, 0.2645], ["O", "1a", 0.0447, 0.5212, 0.2348], ["O", "1a", 0.0578, 0.803, 0.9269], ["O", "1a", 0.4714, 0.4716, 0.6171], ["O", "1a", 0.4965, 0.1858, 0.5957], ["O", "1a", 0.5016, 0.1658, 0.9018], ["O", "1a", 0.9073, 0.5, 0.9546], ["O", "1a", 0.9422, 0.8353, 0.28], ["O", "1a", 0.9804, 0.8509, 0.567]], "relaxed_in": "r²SCAN+U (U = 2.5 eV on Fe)", "starting_structure": "a calculated one from the Materials Project"}, "values": {"mean_charges_e": {"Li": 0.9, "Fe": 1.47, "B": 2.41, "O": -1.59}, "mean_basin_volumes_Å3": {"Li": 3.0, "Fe": 10.7, "B": 1.5, "O": 14.5}}, "ground_state": {"method": "r²SCAN+U", "program": "our DFT code", "energy_above_hull_meV_per_atom": 6, "magnetic_order": "ferrimagnetic", "kind_of_order_is_decided_in_this_method": false}, "notes_on_the_results": {"notes": ["The remaining notes are on the crystal's structure and ground state.", "The crystal's relaxation began in space group P-6 with 18 atoms in the primitive cell, and didn't keep that symmetry.", "Another structure of this formula, one from the Materials Project in space group Cc, lies 5 meV per atom below the crystal.", "The lowest calculated mixture of competing phases rests on the fitted energy of Fe, with which that metal's compounds are usually off by 0.1 eV for each of its atoms, and seldom by over 0.3. Alloys and other metal-rich compounds of Fe are left out in r²SCAN+U, and one of them might lower the mixture.", "The magnetic order is undecided, since the lowest states are too close to rank with confidence."]}, "run_times": {"this_property": ["Our DFT code, r²SCAN+U single point with Bader charges (18 atoms, 240 k-points, spin-polarised): 1.9 min on 16 vCPUs (Intel Xeon)."]}}